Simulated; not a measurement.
{"formula": "SmPdSb2", "space_group": "P4/nmm", "property": "plasma frequency and Fermi velocity", "method": {"name": "r²SCAN", "program": "Our DFT code and BoltzTraP2 26.3.1", "known_error": "In our tests on 28 metals, its plasma frequencies missed the measured ones by 13% in the median and were mostly too high, most of all in the magnets Fe and FeSn, at 1.7 and 2.6 times the measured."}, "notes": ["BoltzTraP2 interpolated the bands from 1680 irreducible k-points. The sums over the Fermi surface are at 300 K, without spin–orbit coupling. The plasma frequency is Drude's, unscreened. All electrons are taken to have one mean free path λ, which isn't calculated. Correlations that make electrons heavier are left out.", "The remaining notes are on the crystal's structure and ground state.", "Sm is calculated as trivalent, with its 4f electrons held in the core, so their moment and levels are left out. Its PAW file is pslibrary's, regenerated with an added f projector that was set by agreement with VASP.", "The ground state's values with spin–orbit coupling are our DFT code's without it, plus the changes that VASP finds in r²SCAN, since our DFT code can't add it with our PAW files that hold 4f electrons in the core."], "structure": {"origin_choice": 2, "cell": {"a": 4.451, "c": 9.792}, "sites": [["Sm", "2c", 0.25, 0.25, 0.2491], ["Pd", "2a", 0.75, 0.25, 0], ["Sb", "2b", 0.75, 0.25, 0.5], ["Sb", "2c", 0.25, 0.25, 0.8458]], "relaxed_in": "r²SCAN", "starting_structure": "a calculated one from the Materials Project"}, "values": {"plasma_frequency_eV": 4.21, "rms_fermi_velocity_1e5_m_per_s": 5.26, "resistivity_times_mean_free_path_1e-16_ohm_m2": 16.5, "lowest_plasma_frequency_eV": 2.58, "highest_plasma_frequency_eV": 4.82, "resistivity_times_mean_free_path_along_best_axis_1e-16_ohm_m2": 12.7, "resistivity_times_mean_free_path_along_worst_axis_1e-16_ohm_m2": 40.3}, "ground_state": {"method": "r²SCAN", "program": "our DFT code", "energy_above_hull_meV_per_atom": 37, "magnetic_order_without_4f_moments": "none"}, "notes_on_the_results": {"notes": ["The plasma frequency is 4.82 eV in the ab plane and 2.58 along c, with a root mean square of 4.21. On their own k-mesh, these sums have 0.59 states per eV and atom at the Fermi level.", "The resistivity times λ is 12.7 × 10⁻¹⁶ Ω m² in the ab plane and 40.3 along c, with a harmonic mean of 16.5."]}, "run_times": {"this_property": ["Our DFT code, r²SCAN single point with band energies (8 atoms, 256 k-points, bands at 50 k-points): 24 s on 4 vCPUs (AMD EPYC).", "Our DFT code, r²SCAN single point with band energies, 8 runs (8 atoms, 256 k-points): from 9 s (bands at 126 k-points) to 42 s (bands at 1,680 k-points) on 16 vCPUs (AMD EPYC), summing to 2.5 min.", "BoltzTraP2, band interpolation and Boltzmann transport, 5 runs (8 atoms): from 6 s (5 bands, 50 irreducible k-points) to 20 s (6 bands, 1,680 irreducible k-points) on 4 vCPUs (AMD EPYC), summing to 47 s.", "Together these used 44 vCPU-minutes."]}}